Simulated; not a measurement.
{"formula": "PbIn2S4", "space_group": "Pnma", "property": "dielectric response", "method": {"name": "r²SCAN perturbation theory, at 0 K", "program": "dft", "known_error": "In our tests of r²SCAN on salts of Pb or Bi, without spin–orbit coupling, the static permittivity was typically 17% from the measured one and up to 68% (12 crystals), and no electronic permittivity under 10 was compared with a measurement."}, "notes": ["The indices and the reflectance, at normal incidence, hold well below the gap and above the vibrations, and the polarisability is by Clausius and Mossotti's relation. A single permittivity is a mean over directions, and the single index and the reflectance follow from the mean electronic permittivity. The principal indices are listed lowest first, and the birefringence is their spread.", "Tensors have x along a and y in the plane of a and b, and a Born tensor is that of the atom at its site's listed position, with a row for each direction of the field. An element's sites are numbered in the structure's order.", "The listed frequencies are harmonic, at Γ and transverse, with each degenerate set given once. Stability away from Γ wasn't calculated.", "The remaining notes are on the crystal's structure and ground state.", "With spin–orbit coupling a gap in r²SCAN is usually too narrow, so it needn't be nearer the real one than the gap without."], "caution": "The crystal's structure or ground state is in some doubt; see the notes after the results.", "structure": {"cell": {"a": 11.902, "b": 3.867, "c": 13.746}, "sites": [["Pb", "4c", 0.2541, 0.25, 0.1621], ["In", "4c", 0.0689, 0.25, 0.3872], ["In", "4c", 0.0802, 0.25, 0.9018], ["S", "4c", 0.0882, 0.25, 0.5724], ["S", "4c", 0.2946, 0.25, 0.8363], ["S", "4c", 0.3768, 0.25, 0.528], ["S", "4c", 0.4629, 0.25, 0.2807]], "relaxed_in": "r²SCAN", "starting_structure": "a measured one from the Crystallography Open Database"}, "values": {"static_permittivity": 50.8, "electronic_permittivity": 9.11, "ionic_permittivity": 41.7, "refractive_index": 3.02, "principal_refractive_indices": [3.01, 3.02, 3.026], "birefringence": 0.015, "reflectance_below_the_gap": 0.252, "electronic_polarisability_Å3_per_formula_unit": 27.6, "static_permittivity_tensor": [[49.4, 0, 0], [0, 72.3, 0], [0, 0, 30.8]], "electronic_permittivity_tensor": [[9.15, 0, 0], [0, 9.06, 0], [0, 0, 9.12]], "born_charges_e": [{"site": "Pb", "mean": 4.14, "tensor": [[4.41, 0, 0.13], [0, 4.21, 0], [0.28, 0, 3.8]]}, {"site": "In1", "mean": 4.03, "tensor": [[4.03, 0, 0.11], [0, 4.18, 0], [-0.44, 0, 3.89]]}, {"site": "In2", "mean": 3.95, "tensor": [[3.57, 0, -0.52], [0, 4.19, 0], [-0.33, 0, 4.1]]}, {"site": "S1", "mean": -3.13, "tensor": [[-3.2, 0, -0.69], [0, -3.47, 0], [-0.43, 0, -2.73]]}, {"site": "S2", "mean": -3.03, "tensor": [[-3.05, 0, -0.5], [0, -3.49, 0], [-0.48, 0, -2.55]]}, {"site": "S3", "mean": -3.04, "tensor": [[-2.67, 0, 0.59], [0, -3.3, 0], [0.46, 0, -3.17]]}, {"site": "S4", "mean": -2.91, "tensor": [[-3.08, 0, -0.02], [0, -2.32, 0], [-0.25, 0, -3.34]]}], "infrared_active_frequencies_cm-1": [32, 39, 43, 56, 62, 62, 68, 75, 102, 108, 114, 125, 127, 138, 154, 156, 170, 170, 192, 198, 209, 226, 232, 238, 242, 248, 263, 270, 290, 301, 317, 319], "permittivity_that_each_adds": [14.2, 0.13, 1.54, 0.75, 0.13, 0.36, 5.3, 2.41, 0.66, 0.02, 0.19, 1.54, 4.3, 2.25, 1.91, 0.36, 1.51, 1.48, 0.0, 0.83, 0.83, 0.02, 0.02, 0.08, 0.12, 0.64, 0.09, 0.01, 0.03, 0.0, 0.02, 0.0], "other_optical_frequencies_cm-1": [24, 24, 24, 32, 42, 50, 53, 56, 56, 58, 59, 64, 75, 78, 84, 99, 111, 123, 130, 133, 139, 140, 144, 146, 173, 173, 174, 187, 188, 194, 198, 202, 213, 213, 221, 225, 226, 232, 233, 238, 247, 248, 275, 289, 291, 306, 309, 327, 328], "highest_polar_longitudinal_frequency_cm-1": 322}, "ground_state": {"method": "r²SCAN", "program": "dft", "energy_above_hull_meV_per_atom": 0, "magnetic_order": "none"}, "notes_on_the_results": {"notes": ["Of the 41.7 that the ions add to the mean permittivity, 14.2 comes from the vibration at 32 cm⁻¹ (kinetic energy 63% Pb, 23% In and 14% S), 5.30 from that at 68 cm⁻¹ (38% In, 38% Pb and 24% S) and 4.30 from that at 127 cm⁻¹ (84% S and 16% In). The polar vibrations' mean frequency, weighted by what each adds and taken over inverse squares, is 49 cm⁻¹.", "The lowest optical vibration's kinetic energy is 94% Pb, and the highest one's 93% S.", "The structure's symmetry forbids piezoelectricity.", "The remaining notes are on the crystal's structure and ground state.", "The crystal's relaxation moved far from the starting structure.", "Learned potentials relaxed some other structures of this formula and put them higher, and DFT didn't calculate them, so one may still be lower.", "Spin–orbit coupling narrows the gap in r²SCAN little, if at all. In our tests on such compounds of Pb, Bi or Po, that gap was typically 20 to 30% narrower than HSE06's, which may itself be too wide."]}, "run_times": {"this_property": ["r²SCAN DFPT Γ-point phonons, permittivity and Born charges with their ground state (28 atoms, 24 k-points, further k-points of its own for the field's response): 4.5 min on 16 vCPUs (Intel Xeon).", "r²SCAN DFPT Γ-point phonons with their ground state (28 atoms, 108 k-points): 7.5 min on 16 vCPUs (Intel Xeon).", "Together these used 3.2 vCPU-hours."]}}